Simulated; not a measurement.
{"formula": "MgHgSe2", "space_group": "R3m", "property": "spin–orbit splittings at the band edges", "method": {"name": "r²SCAN with spin–orbit coupling", "program": "dft", "known_error": "In our tests on 11 semiconductors with no atom heavier than tellurium, r²SCAN's split-off energies were typically 5% under the measured ones (in Carrier and Wei, arXiv:cond-mat/0403409), while its gaps are usually too narrow, and its spin splittings have had only one test against measurement (Sakano et al., arXiv:1205.3005)."}, "notes": ["The bands, and so the gap, were made self-consistent with spin–orbit coupling, with no atom moved.", "The remaining notes are on the crystal's structure and ground state.", "Without spin–orbit coupling, a narrow gap in r²SCAN+rVV10 of a compound of Sb, Te, Hg or Tl can be too wide as well as too narrow."], "caution": "Some of these results are doubtful; see the notes after them.", "values": {"r²SCAN_gap_without_the_coupling_eV": 0.67, "r²SCAN_gap_with_the_coupling_eV": 0.58, "valence_top_at": "Γ", "conduction_bottom_at": "Γ", "valence_split_off_energy_eV": 0.28, "valence_spin_splitting_meV": 2, "valence_spin_splitting_coefficient_α_eV_Å": "under 0.05", "conduction_spin_splitting_meV": 0, "conduction_spin_splitting_coefficient_α_eV_Å": 0.2}, "structure": {"cell": {"a": 4.283, "c": 20.75}, "sites": [["Mg", "3a", 0, 0, 0], ["Hg", "3a", 0, 0, 0.4967], ["Se", "3a", 0, 0, 0.3685], ["Se", "3a", 0, 0, 0.8761]], "relaxed_in": "r²SCAN+rVV10", "starting_structure": "a calculated one from the Alexandria database"}, "ground_state": {"method": "r²SCAN+rVV10", "program": "dft", "energy_above_hull_meV_per_atom": 36, "magnetic_order": "none"}, "notes_on_the_results": {"notes": ["r²SCAN's gap with the coupling, 0.58 eV, is well under HSE06's with spin–orbit coupling, 1.00, which can make the spin splittings many times too large.", "Without the coupling, the valence edge at Γ has three levels within 298 meV. With it, the second pair of levels there lies 109 meV lower than the first, and the third 451 meV lower. That fits one threefold level which the crystal field has split, with a split-off energy of 277 meV, though the levels' orbitals weren't examined.", "Without the coupling, the conduction edge isn't a threefold level that lies clear of the other bands, so it gets no split-off energy.", "Spins at the valence edge: the band's two branches lie 1.5 meV apart. The edge lies 0.017 Å⁻¹ from Γ, where time reversal makes them meet, and under 1 meV higher than the band there. Near Γ they have no splitting that is linear in k, or one with a coefficient under 0.05 eV Å.", "Spins at the conduction edge: the band's two branches lie within 1 meV of each other. Near Γ they part by 2αk, with a linear coefficient α of 0.20 eV Å across [0 0 1] and next to nothing along it. The spins circle round the point at right angles to k, in Rashba's pattern. Their component along any one axis makes up at most 50% of their squared length, with each direction of k weighted by its splitting squared."]}, "run_times": {"this_property": ["r²SCAN single point, 2 runs (4 atoms): 3 s (108 k-points) and 5 s (392 k-points) on 4 vCPUs (AMD EPYC).", "r²SCAN single point with band energies, 4 runs (4 atoms, 242 k-points): from 5 s (bands at 19 k-points) to 17 s (bands at 150 k-points) on 4 vCPUs (AMD EPYC), summing to 33 s.", "r²SCAN+SOC single point with band energies (4 atoms, 196 k-points, with a search for the band edges): 22 s on 16 vCPUs (AMD EPYC).", "Together these used 8.6 vCPU-minutes."]}}